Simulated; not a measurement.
{"material": "amorphous Al₀.₆Ge₀.₄O₁.₇ on Si", "family": "amorphous insulators on silicon, germanium and other cubic channels", "design": {"channel": "Si", "host": "Al", "guest": "Ge", "share": 0.4, "nitrogen": 0}, "what": "one periodic stack of amorphous Al₀.₆Ge₀.₄O₁.₇ and Si(001), with two interfaces", "formula": "Al30Ge20O101Si88", "method": "A stack is periodic, with two abrupt interfaces on Si(001), and has no native oxide, interlayer, hydrogen or fixed charge. The insulator has just enough extra anions to take the electrons of the faces' cut bonds. The insulator was melted and quenched between the faces by the learned potential PET-MAD, with every mass set to 25 u, under restraints that keep the channel whole, its back bonds free of anions, the anions apart and the film unpolarised. Then r²SCAN relaxed it for up to about eight steps at one k-point, with the channel's inner planes held, and lined up the two sides by the potentials at their atoms. The insulator's edges are medians over 6 cells of the glass alone, which PET-MAD quenched and r²SCAN relaxed. They are from PBE0 with 1/ε∞ of exact exchange, in one snapshot of PET-MAD's zero-point and 300 K vibrations. The channel's edges are HSE06's at r²SCAN's lattice, with the valence edge raised as spin–orbit coupling raises r²SCAN's. The code is our DFT code, but for the channel's lattice and spin–orbit shift and the glass's ε∞, which are VASP's.", "check_against_measurements": {"summary": "This method failed its check, against internal photoemission from one group on 12 channels and photoemission from seven groups on silicon. Between channels, a change in the insulator's conduction edge over the channel's valence edge was 0.68 eV off (root mean square), where 0.5 was allowed and predicting no change gives 0.70. A change of insulator was 0.69 eV off for electrons, against 0.64, and 0.87 for holes, against 0.92. Without silica, both were about twice as far off as predicting no change. Against internal photoemission, the conduction edges of insulators other than silica lay 0.5 eV too low on silicon, on average, and 0.5 eV too high on germanium. Barriers for holes were 0.7 eV too high on average, and Al₂O₃'s and HfO₂'s on silicon 0.9 to 2.3 eV too high. Nine of the alloy channels weren't compared, SiGe among them. The channel's gap, which the barrier for electrons subtracts, is unchecked, as are the density, the permittivity and the bonds.", "properties": {}}, "caveats": ["The potential feels no long-range field, and it sets where the ions near the interface end up, and so the interface's dipole. Melting eight pairs again in r²SCAN moved their mean barriers by up to 0.7 eV, and the standard errors leave that out.", "A stack has a gap if r²SCAN gives it over 0.3 eV at its one k-point. The others are averaged in, and the mean is unsound if they are the majority.", "By our own rule, a cell is partly crystallised if its cations' strongest Bragg peak is over half a perfect crystal's. Glassy ones have 0.15 to 0.4 of it, and some lie between.", "The hybrid's gaps of these glasses can miss those of real films by about 2 eV either way. Silica's is 9.9 eV against a measured 8.9 (Afanas'ev and Stesmans, 2000)."], "why_null": "On silicon, melts by this potential put the conduction edges of Al₂O₃, AlN and ZrO₂ 0.9 to 1.7 eV below those from internal photoemission, so such melts' barriers are left null where the cations are mostly Al or mostly Zr.", "against_photoemission": "This very pair wasn't compared. In the check's Al₂O₃ on Si, the insulator's conduction edge over the channel's valence edge is 1.37 eV below the median of 4 series of measurements (whose values span 0.6 eV), and the barrier for holes is 1.87 eV above the median of 6 series of measurements (whose values span 1.0 eV). This design may miss by another amount.", "this_stack": {"electron_barrier_ev": null, "hole_barrier_ev": null, "r2scan_gap_at_one_k_point_ev": 0.065}, "mean_of_all_stacks": {"electron_barrier_ev": null, "hole_barrier_ev": null, "percent_with_a_gap": 0.0}, "partly_crystallised": false, "strongest_bragg_peak_of_the_cations": 0.243, "mean_atom_of_the_channel_faces": {"bonds_to_insulator_anions": 2.125, "bonds_to_insulator_cations": 0.0, "bonds_along_the_face": 0.0, "share_with_under_four_bonds": 0.0}, "largest_force_left_ev_angstrom": 0.081, "quench_ps": 14.4, "structure_from_learned_potential": {"lattice_angstrom": [[10.88, 0.0, 0.0], [0.0, 10.88, 0.0], [0.0, 0.0, 32.563]], "sites_fractional": [["Si", 0.9763, 0.965, 0.416], ["Si", 0.2385, 0.31, 0.4379], ["Si", 0.0231, 0.5432, 0.4183], ["Si", 0.2436, 0.7379, 0.407], ["Si", 0.5307, 0.0225, 0.4224], ["Si", 0.7451, 0.2209, 0.418], ["Si", 0.463, 0.4734, 0.421], ["Si", 0.7611, 0.7657, 0.4174], ["Si", 0.118, 0.3759, 0.3801], ["Si", 0.396, 0.1106, 0.374], ["Si", 0.1218, 0.8756, 0.3712], ["Si", 0.3814, 0.6152, 0.3719], ["Si", 0.63, 0.3775, 0.3826], ["Si", 0.8772, 0.1152, 0.3743], ["Si", 0.622, 0.8786, 0.3757], ["Si", 0.8713, 0.6292, 0.3751], ["Si", 0.0006, 0.2496, 0.3358], ["Si", 0.2513, 0.0038, 0.3342], ["Si", 0.9972, 0.748, 0.332], ["Si", 0.2448, 0.4936, 0.3342], ["Si", 0.5064, 0.2559, 0.336], ["Si", 0.7482, 0.9979, 0.3329], ["Si", 0.5019, 0.7499, 0.3338], ["Si", 0.748, 0.4978, 0.3361], ["Si", 0.125, 0.125, 0.2923], ["Si", 0.375, 0.375, 0.2923], ["Si", 0.125, 0.625, 0.2923], ["Si", 0.375, 0.875, 0.2923], ["Si", 0.625, 0.125, 0.2923], ["Si", 0.875, 0.375, 0.2923], ["Si", 0.625, 0.625, 0.2923], ["Si", 0.875, 0.875, 0.2923], ["Si", 0.0, 0.0, 0.2506], ["Si", 0.25, 0.25, 0.2506], ["Si", 0.0, 0.5, 0.2506], ["Si", 0.25, 0.75, 0.2506], ["Si", 0.5, 0.0, 0.2506], ["Si", 0.75, 0.25, 0.2506], ["Si", 0.5, 0.5, 0.2506], ["Si", 0.75, 0.75, 0.2506], ["Si", 0.125, 0.375, 0.2088], ["Si", 0.375, 0.125, 0.2088], ["Si", 0.125, 0.875, 0.2088], ["Si", 0.375, 0.625, 0.2088], ["Si", 0.625, 0.375, 0.2088], ["Si", 0.875, 0.125, 0.2088], ["Si", 0.625, 0.875, 0.2088], ["Si", 0.875, 0.625, 0.2088], ["Si", 0.0, 0.25, 0.1671], ["Si", 0.25, 0.0, 0.1671], ["Si", 0.0, 0.75, 0.1671], ["Si", 0.25, 0.5, 0.1671], ["Si", 0.5, 0.25, 0.1671], ["Si", 0.75, 0.0, 0.1671], ["Si", 0.5, 0.75, 0.1671], ["Si", 0.75, 0.5, 0.1671], ["Si", 0.125, 0.125, 0.1253], ["Si", 0.375, 0.375, 0.1253], ["Si", 0.125, 0.625, 0.1253], ["Si", 0.375, 0.875, 0.1253], ["Si", 0.625, 0.125, 0.1253], ["Si", 0.875, 0.375, 0.1253], ["Si", 0.625, 0.625, 0.1253], ["Si", 0.875, 0.875, 0.1253], ["Si", 0.0035, 0.9961, 0.085], ["Si", 0.2483, 0.2602, 0.0828], ["Si", 0.996, 0.5039, 0.0815], ["Si", 0.2541, 0.7494, 0.0843], ["Si", 0.4987, 0.9967, 0.0816], ["Si", 0.7544, 0.248, 0.0838], ["Si", 0.5025, 0.4962, 0.0832], ["Si", 0.744, 0.7552, 0.0817], ["Si", 0.1267, 0.386, 0.0375], ["Si", 0.3788, 0.1383, 0.0437], ["Si", 0.1437, 0.8889, 0.044], ["Si", 0.3715, 0.6182, 0.0446], ["Si", 0.6364, 0.3759, 0.0414], ["Si", 0.8753, 0.1139, 0.0438], ["Si", 0.6125, 0.8652, 0.0351], ["Si", 0.8743, 0.6375, 0.0399], ["Si", 0.0187, 0.2211, 0.0044], ["Si", 0.2431, 0.0395, 0.9996], ["Si", 0.0235, 0.7614, 0.0054], ["Si", 0.1678, 0.5221, 0.9784], ["Si", 0.5226, 0.2377, 0.0011], ["Si", 0.7242, 0.0217, 0.9998], ["Si", 0.4985, 0.704, 0.9941], ["Si", 0.7275, 0.5283, 0.9992], ["Ge", 0.8619, 0.8005, 0.7597], ["Al", 0.3349, 0.3524, 0.5785], ["O", 0.6678, 0.8627, 0.5623], ["O", 0.2383, 0.5068, 0.6931], ["O", 0.5932, 0.5886, 0.9894], ["O", 0.5762, 0.5908, 0.8062], ["O", 0.4463, 0.0899, 0.6417], ["Al", 0.9168, 0.4009, 0.9385], ["O", 0.0428, 0.0045, 0.4569], ["O", 0.9979, 0.5408, 0.4665], ["O", 0.4633, 0.0026, 0.8183], ["O", 0.4135, 0.1683, 0.8865], ["Ge", 0.7799, 0.8896, 0.5999], ["O", 0.7851, 0.4959, 0.9519], ["O", 0.8349, 0.2483, 0.4568], ["Al", 0.5204, 0.2893, 0.9065], ["Al", 0.2478, 0.6455, 0.6601], ["O", 0.4167, 0.2256, 0.7126], ["O", 0.0533, 0.9148, 0.8743], ["Ge", 0.7889, 0.2577, 0.8672], ["Ge", 0.563, 0.5401, 0.5879], ["Al", 0.7644, 0.6291, 0.9159], ["O", 0.9157, 0.688, 0.9097], ["O", 0.0912, 0.1327, 0.5267], ["O", 0.036, 0.4136, 0.6549], ["Al", 0.7141, 0.0341, 0.9026], ["Al", 0.7126, 0.6085, 0.499], ["O", 0.3969, 0.2149, 0.5626], ["O", 0.3013, 0.7044, 0.7496], ["O", 0.803, 0.8974, 0.8859], ["O", 0.9624, 0.2504, 0.5908], ["Al", 0.0897, 0.101, 0.7022], ["Al", 0.3501, 0.1998, 0.6666], ["Al", 0.1611, 0.0716, 0.4834], ["O", 0.3405, 0.5392, 0.8664], ["O", 0.437, 0.9535, 0.5702], ["O", 0.8291, 0.673, 0.5277], ["O", 0.2389, 0.1653, 0.4481], ["Ge", 0.3798, 0.1407, 0.8324], ["O", 0.8361, 0.2805, 0.737], ["Al", 0.1889, 0.3763, 0.6625], ["O", 0.6151, 0.8425, 0.818], ["O", 0.867, 0.8679, 0.4283], ["O", 0.1982, 0.7185, 0.827], ["O", 0.6971, 0.6272, 0.8675], ["Al", 0.5375, 0.5635, 0.8581], ["Ge", 0.4407, 0.7623, 0.7187], ["O", 0.6111, 0.3704, 0.7532], ["O", 0.8607, 0.0231, 0.5908], ["O", 0.0501, 0.5998, 0.5538], ["O", 0.324, 0.3342, 0.6336], ["O", 0.3002, 0.7964, 0.4472], ["O", 0.1956, 0.3909, 0.4758], ["Ge", 0.2038, 0.5539, 0.8355], ["Al", 0.4251, 0.5835, 0.515], ["O", 0.2874, 0.5258, 0.9484], ["O", 0.4831, 0.9668, 0.4643], ["Ge", 0.92, 0.381, 0.6223], ["Ge", 0.0531, 0.8186, 0.6961], ["O", 0.7721, 0.9935, 0.9529], ["O", 0.6958, 0.701, 0.4552], ["O", 0.2191, 0.1449, 0.8345], ["Al", 0.2759, 0.5374, 0.7447], ["O", 0.7377, 0.4565, 0.4856], ["O", 0.748, 0.9218, 0.7479], ["O", 0.4735, 0.2843, 0.9574], ["O", 0.4309, 0.2621, 0.8049], ["O", 0.2441, 0.5743, 0.6121], ["O", 0.5875, 0.6034, 0.5331], ["O", 0.5514, 0.6489, 0.7219], ["O", 0.6934, 0.1082, 0.6917], ["O", 0.0436, 0.7781, 0.7517], ["O", 0.2089, 0.8072, 0.5758], ["O", 0.2581, 0.9666, 0.51], ["Ge", 0.2407, 0.9701, 0.5696], ["Al", 0.1927, 0.8479, 0.8628], ["Al", 0.7082, 0.6988, 0.8177], ["O", 0.7046, 0.9208, 0.6494], ["Ge", 0.3397, 0.6468, 0.9136], ["O", 0.3772, 0.3481, 0.4219], ["O", 0.1848, 0.5013, 0.7862], ["O", 0.6613, 0.2022, 0.899], ["O", 0.3218, 0.0068, 0.9589], ["Al", 0.4552, 0.3065, 0.7545], ["O", 0.7635, 0.248, 0.5418], ["O", 0.4624, 0.5352, 0.4653], ["O", 0.1799, 0.3716, 0.5611], ["O", 0.4264, 0.7324, 0.951], ["O", 0.6198, 0.1261, 0.9907], ["O", 0.6371, 0.122, 0.6012], ["O", 0.9355, 0.274, 0.9678], ["Al", 0.8193, 0.2107, 0.6904], ["Ge", 0.5152, 0.8091, 0.5646], ["O", 0.7807, 0.666, 0.7694], ["O", 0.9707, 0.0481, 0.8071], ["O", 0.1302, 0.6637, 0.9893], ["O", 0.9261, 0.086, 0.6908], ["O", 0.4918, 0.9019, 0.7375], ["O", 0.4201, 0.478, 0.5592], ["O", 0.8905, 0.8311, 0.7009], ["Al", 0.5973, 0.9637, 0.7748], ["O", 0.0775, 0.5255, 0.8647], ["Al", 0.1061, 0.4959, 0.5049], ["O", 0.1825, 0.209, 0.6744], ["O", 0.9775, 0.3735, 0.5185], ["O", 0.5554, 0.9679, 0.8987], ["Al", 0.605, 0.0591, 0.6508], ["O", 0.8523, 0.5034, 0.5971], ["O", 0.1942, 0.7236, 0.905], ["O", 0.803, 0.2809, 0.6412], ["O", 0.3606, 0.7522, 0.6732], ["O", 0.1379, 0.9502, 0.6922], ["O", 0.9679, 0.8485, 0.9705], ["O", 0.8685, 0.8242, 0.815], ["O", 0.8816, 0.7646, 0.6061], ["O", 0.1402, 0.635, 0.4157], ["O", 0.0498, 0.4963, 0.9452], ["Al", 0.3701, 0.8752, 0.4858], ["Ge", 0.7187, 0.2587, 0.772], ["Ge", 0.2016, 0.6516, 0.568], ["Al", 0.4796, 0.1051, 0.5856], ["O", 0.2495, 0.5939, 0.519], ["Ge", 0.4957, 0.874, 0.8563], ["Ge", 0.9172, 0.9512, 0.8485], ["O", 0.4317, 0.7622, 0.5193], ["O", 0.4947, 0.6959, 0.6006], ["O", 0.7214, 0.745, 0.949], ["O", 0.8806, 0.3656, 0.889], ["Ge", 0.065, 0.2687, 0.549], ["Al", 0.7934, 0.17, 0.5875], ["O", 0.7562, 0.3195, 0.8198], ["Al", 0.7959, 0.9697, 0.6966], ["Ge", 0.8213, 0.3352, 0.5022], ["O", 0.4659, 0.7172, 0.873], ["O", 0.3361, 0.9181, 0.8779], ["Ge", 0.9004, 0.64, 0.5722], ["O", 0.2023, 0.9257, 0.8023], ["O", 0.6351, 0.1256, 0.4316], ["O", 0.0984, 0.7017, 0.666], ["Ge", 0.1267, 0.0706, 0.7978], ["O", 0.8349, 0.1012, 0.8686], ["O", 0.1282, 0.1307, 0.987], ["O", 0.4117, 0.4637, 0.7537], ["Al", 0.561, 0.5309, 0.7573], ["Al", 0.0577, 0.6221, 0.9062], ["O", 0.5478, 0.4297, 0.8859], ["Al", 0.1869, 0.7844, 0.7781], ["O", 0.1344, 0.1413, 0.7513], ["Al", 0.4003, 0.0236, 0.9143], ["Al", 0.8468, 0.8373, 0.9359], ["O", 0.6397, 0.1219, 0.7774]]}, "structure_after_r2scan": {"lattice_angstrom": [[10.88, 0.0, 0.0], [0.0, 10.88, 0.0], [0.0, 0.0, 32.563]], "sites_fractional": [["Si", 0.9742, 0.9633, 0.4164], ["Si", 0.2355, 0.3108, 0.4391], ["Si", 0.02, 0.5424, 0.4176], ["Si", 0.2394, 0.7362, 0.4077], ["Si", 0.5277, 0.0257, 0.4226], ["Si", 0.7429, 0.2212, 0.4179], ["Si", 0.4614, 0.4743, 0.4213], ["Si", 0.7598, 0.766, 0.4176], ["Si", 0.1179, 0.3752, 0.38], ["Si", 0.3909, 0.1145, 0.3749], ["Si", 0.12, 0.8751, 0.3717], ["Si", 0.3794, 0.6159, 0.3726], ["Si", 0.628, 0.3777, 0.3829], ["Si", 0.8763, 0.1152, 0.3749], ["Si", 0.6199, 0.8792, 0.3761], ["Si", 0.8691, 0.6296, 0.3749], ["Si", 0.0, 0.2486, 0.3358], ["Si", 0.2504, 0.0026, 0.3344], ["Si", 0.997, 0.7478, 0.3322], ["Si", 0.2446, 0.4936, 0.3344], ["Si", 0.5053, 0.2555, 0.3362], ["Si", 0.7478, 0.9976, 0.3333], ["Si", 0.5005, 0.7494, 0.3341], ["Si", 0.7468, 0.4971, 0.3358], ["Si", 0.125, 0.125, 0.2923], ["Si", 0.375, 0.375, 0.2923], ["Si", 0.125, 0.625, 0.2923], ["Si", 0.375, 0.875, 0.2923], ["Si", 0.625, 0.125, 0.2923], ["Si", 0.875, 0.375, 0.2923], ["Si", 0.625, 0.625, 0.2923], ["Si", 0.875, 0.875, 0.2923], ["Si", 0.0, 0.0, 0.2506], ["Si", 0.25, 0.25, 0.2506], ["Si", 0.0, 0.5, 0.2506], ["Si", 0.25, 0.75, 0.2506], ["Si", 0.5, 0.0, 0.2506], ["Si", 0.75, 0.25, 0.2506], ["Si", 0.5, 0.5, 0.2506], ["Si", 0.75, 0.75, 0.2506], ["Si", 0.125, 0.375, 0.2088], ["Si", 0.375, 0.125, 0.2088], ["Si", 0.125, 0.875, 0.2088], ["Si", 0.375, 0.625, 0.2088], ["Si", 0.625, 0.375, 0.2088], ["Si", 0.875, 0.125, 0.2088], ["Si", 0.625, 0.875, 0.2088], ["Si", 0.875, 0.625, 0.2088], ["Si", 0.0, 0.25, 0.1671], ["Si", 0.25, 0.0, 0.1671], ["Si", 0.0, 0.75, 0.1671], ["Si", 0.25, 0.5, 0.1671], ["Si", 0.5, 0.25, 0.1671], ["Si", 0.75, 0.0, 0.1671], ["Si", 0.5, 0.75, 0.1671], ["Si", 0.75, 0.5, 0.1671], ["Si", 0.125, 0.125, 0.1253], ["Si", 0.375, 0.375, 0.1253], ["Si", 0.125, 0.625, 0.1253], ["Si", 0.375, 0.875, 0.1253], ["Si", 0.625, 0.125, 0.1253], ["Si", 0.875, 0.375, 0.1253], ["Si", 0.625, 0.625, 0.1253], ["Si", 0.875, 0.875, 0.1253], ["Si", 0.0027, 0.9964, 0.0852], ["Si", 0.249, 0.2591, 0.083], ["Si", 0.996, 0.5032, 0.0817], ["Si", 0.2503, 0.7515, 0.0846], ["Si", 0.4985, 0.9963, 0.0818], ["Si", 0.754, 0.2473, 0.0841], ["Si", 0.5035, 0.4934, 0.0834], ["Si", 0.7439, 0.7542, 0.0819], ["Si", 0.1253, 0.3836, 0.0382], ["Si", 0.3777, 0.136, 0.0438], ["Si", 0.1408, 0.8889, 0.0438], ["Si", 0.3782, 0.6268, 0.0468], ["Si", 0.6354, 0.3729, 0.0412], ["Si", 0.874, 0.1133, 0.0443], ["Si", 0.6129, 0.8653, 0.0355], ["Si", 0.8727, 0.635, 0.0402], ["Si", 0.0171, 0.2202, 0.0054], ["Si", 0.2402, 0.038, 0.0005], ["Si", 0.0209, 0.7588, 0.0062], ["Si", 0.1637, 0.5181, 0.9799], ["Si", 0.5209, 0.235, 0.0015], ["Si", 0.7237, 0.0215, 0.0006], ["Si", 0.5021, 0.7058, 0.9945], ["Si", 0.726, 0.5263, 0.0001], ["Ge", 0.8518, 0.7944, 0.76], ["Al", 0.3333, 0.3511, 0.5794], ["O", 0.6647, 0.8602, 0.5627], ["O", 0.2326, 0.5028, 0.6935], ["O", 0.5911, 0.5854, 0.9899], ["O", 0.5677, 0.5884, 0.8072], ["O", 0.4451, 0.0887, 0.642], ["Al", 0.9138, 0.3973, 0.9392], ["O", 0.0415, 0.0028, 0.4573], ["O", 0.9867, 0.536, 0.4654], ["O", 0.4553, 0.0005, 0.8188], ["O", 0.4062, 0.165, 0.8867], ["Ge", 0.7769, 0.8854, 0.6001], ["O", 0.7826, 0.4931, 0.9526], ["O", 0.834, 0.2521, 0.4564], ["Al", 0.5145, 0.2854, 0.9068], ["Al", 0.2406, 0.6417, 0.6603], ["O", 0.4112, 0.2227, 0.7137], ["O", 0.0445, 0.9057, 0.8744], ["Ge", 0.7841, 0.2518, 0.868], ["Ge", 0.5581, 0.5414, 0.588], ["Al", 0.7596, 0.6254, 0.9164], ["O", 0.9105, 0.6835, 0.9099], ["O", 0.0858, 0.1313, 0.5272], ["O", 0.031, 0.4065, 0.6566], ["Al", 0.7076, 0.0288, 0.9034], ["Al", 0.7072, 0.6084, 0.4992], ["O", 0.3974, 0.2154, 0.5633], ["O", 0.2941, 0.6996, 0.7506], ["O", 0.7948, 0.8916, 0.8866], ["O", 0.9593, 0.2465, 0.5913], ["Al", 0.0854, 0.0963, 0.7026], ["Al", 0.3479, 0.1964, 0.6672], ["Al", 0.1578, 0.0711, 0.484], ["O", 0.3362, 0.5352, 0.8681], ["O", 0.4353, 0.9511, 0.571], ["O", 0.8244, 0.6698, 0.5285], ["O", 0.2371, 0.167, 0.4504], ["Ge", 0.3708, 0.1376, 0.8327], ["O", 0.8292, 0.2757, 0.7374], ["Al", 0.185, 0.3711, 0.6628], ["O", 0.6065, 0.8399, 0.8185], ["O", 0.8657, 0.8665, 0.4296], ["O", 0.1938, 0.7131, 0.8281], ["O", 0.69, 0.6248, 0.8683], ["Al", 0.5298, 0.5603, 0.8589], ["Ge", 0.4329, 0.759, 0.7191], ["O", 0.6056, 0.3677, 0.7552], ["O", 0.8593, 0.0182, 0.5922], ["O", 0.0459, 0.5978, 0.5537], ["O", 0.3222, 0.3316, 0.6348], ["O", 0.2963, 0.7977, 0.4473], ["O", 0.1896, 0.3904, 0.4773], ["Ge", 0.2003, 0.5486, 0.8367], ["Al", 0.4199, 0.5842, 0.5147], ["O", 0.2853, 0.5245, 0.9506], ["O", 0.4804, 0.9684, 0.4646], ["Ge", 0.9168, 0.3757, 0.6228], ["Ge", 0.0463, 0.8122, 0.6979], ["O", 0.7695, 0.9901, 0.9534], ["O", 0.695, 0.6998, 0.4554], ["O", 0.2096, 0.1385, 0.8353], ["Al", 0.2698, 0.5327, 0.7452], ["O", 0.7276, 0.4537, 0.4894], ["O", 0.7394, 0.9173, 0.7484], ["O", 0.4697, 0.2795, 0.9577], ["O", 0.4204, 0.2606, 0.8056], ["O", 0.2377, 0.5726, 0.6123], ["O", 0.5818, 0.6103, 0.534], ["O", 0.544, 0.6463, 0.7224], ["O", 0.6885, 0.1038, 0.6922], ["O", 0.0351, 0.7694, 0.7532], ["O", 0.2039, 0.8043, 0.5765], ["O", 0.255, 0.9658, 0.5107], ["Ge", 0.2375, 0.967, 0.5696], ["Al", 0.1862, 0.843, 0.8635], ["Al", 0.701, 0.6964, 0.8185], ["O", 0.7012, 0.9166, 0.6499], ["Ge", 0.3356, 0.6444, 0.9152], ["O", 0.3744, 0.3507, 0.424], ["O", 0.1818, 0.4954, 0.7875], ["O", 0.6552, 0.1971, 0.8991], ["O", 0.3174, 0.0037, 0.9596], ["Al", 0.4497, 0.3043, 0.7555], ["O", 0.7642, 0.2413, 0.5415], ["O", 0.4623, 0.5377, 0.4656], ["O", 0.1765, 0.3663, 0.5651], ["O", 0.4255, 0.73, 0.9518], ["O", 0.6194, 0.125, 0.9906], ["O", 0.636, 0.1177, 0.6012], ["O", 0.9324, 0.2716, 0.9689], ["Al", 0.8148, 0.206, 0.6906], ["Ge", 0.5121, 0.8058, 0.5642], ["O", 0.77, 0.6602, 0.7697], ["O", 0.9627, 0.0375, 0.807], ["O", 0.1284, 0.6598, 0.9913], ["O", 0.9211, 0.0806, 0.6916], ["O", 0.4835, 0.8982, 0.7385], ["O", 0.4154, 0.4788, 0.5595], ["O", 0.8837, 0.8266, 0.7024], ["Al", 0.5895, 0.9604, 0.7753], ["O", 0.0744, 0.5211, 0.8661], ["Al", 0.0967, 0.4979, 0.5034], ["O", 0.18, 0.2037, 0.6752], ["O", 0.9744, 0.3741, 0.5198], ["O", 0.5486, 0.9645, 0.8993], ["Al", 0.6028, 0.0554, 0.6505], ["O", 0.8504, 0.5001, 0.5985], ["O", 0.1896, 0.7201, 0.9063], ["O", 0.7997, 0.2764, 0.6418], ["O", 0.3516, 0.7494, 0.674], ["O", 0.1319, 0.9436, 0.6958], ["O", 0.9659, 0.8428, 0.9703], ["O", 0.8559, 0.8171, 0.8156], ["O", 0.877, 0.7595, 0.6072], ["O", 0.1389, 0.6324, 0.4192], ["O", 0.0464, 0.4941, 0.9463], ["Al", 0.3673, 0.8763, 0.4854], ["Ge", 0.7132, 0.2544, 0.7727], ["Ge", 0.1977, 0.6492, 0.5677], ["Al", 0.4782, 0.1031, 0.5856], ["O", 0.2439, 0.5923, 0.5188], ["Ge", 0.4876, 0.8713, 0.8566], ["Ge", 0.9084, 0.944, 0.8489], ["O", 0.4242, 0.7626, 0.5196], ["O", 0.489, 0.6965, 0.6016], ["O", 0.7176, 0.741, 0.9499], ["O", 0.876, 0.3592, 0.8901], ["Ge", 0.0628, 0.268, 0.5494], ["Al", 0.7928, 0.1647, 0.5871], ["O", 0.7538, 0.3132, 0.8205], ["Al", 0.7898, 0.9655, 0.6972], ["Ge", 0.8183, 0.334, 0.5027], ["O", 0.4588, 0.7148, 0.8739], ["O", 0.3286, 0.9148, 0.8783], ["Ge", 0.8963, 0.6359, 0.5726], ["O", 0.194, 0.9197, 0.8028], ["O", 0.6338, 0.1268, 0.433], ["O", 0.0911, 0.6961, 0.6674], ["Ge", 0.1183, 0.0643, 0.7979], ["O", 0.8296, 0.0952, 0.8693], ["O", 0.126, 0.1295, 0.9876], ["O", 0.4068, 0.4612, 0.7541], ["Al", 0.556, 0.5287, 0.7579], ["Al", 0.0532, 0.6191, 0.9071], ["O", 0.5433, 0.4264, 0.8866], ["Al", 0.1791, 0.7779, 0.7791], ["O", 0.1246, 0.1389, 0.7522], ["Al", 0.3936, 0.0205, 0.9146], ["Al", 0.8427, 0.8338, 0.9365], ["O", 0.6327, 0.1184, 0.7787]]}, "definitions": "The barrier for holes is the channel's valence edge less the insulator's, and that for electrons is the insulator's conduction edge less the channel's. By our own rule, the glass's valence edge passes over one filled level for every 20 anions, which in oxides usually puts it 0.2 to 0.7 eV under the highest, and with nitrogen can put it further. Its conduction edge passes over up to as many empty levels that are spread over fewer than ten atoms.", "run_times": ["r²SCAN and HSE06 on the channel's crystal in our DFT code (8 atoms): 26 s on 16 vCPUs (Intel Xeon).", "melt, quench and vibrations of the glass with PET-MAD, 6 runs (116 atoms): 2,377 to 3,209 s each on 4 vCPUs (AMD EPYC).", "r²SCAN relaxation of the glass in our DFT code, 6 runs (116 atoms): 170 to 387 s each on 16 vCPUs (AMD EPYC, Intel Xeon).", "levels of the glass in our DFT code, once with HSE06 and twice with dielectric-dependent PBE0, 6 runs (116 atoms): 204 to 743 s each on 16 vCPUs (AMD EPYC, Intel Xeon).", "melt and quench of the insulator on the channel with PET-MAD, 10 runs (239 atoms): 960 to 1,611 s each on 16 vCPUs (AMD EPYC, Intel Xeon).", "r²SCAN relaxation of the stack in our DFT code, 10 runs (239 atoms): 114 to 438 s each on 16 vCPUs (AMD EPYC, Intel Xeon)."]}